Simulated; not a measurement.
{"formula": "Zn4Si2O7(OH)2·H2O", "space_group": "Imm2", "property": "the elastic constants, and the bulk, shear and Young's moduli", "method": {"name": "small strains, starting from the crystal as relaxed in SCAN", "program": "VASP 6.6.1", "run_in": "SCAN", "as_run": ["VASP strained the relaxed crystal, in SCAN."], "in_general": "The cell is strained slightly along each independent direction, its atoms are relaxed, and the elastic constants are read from the stresses, in the ground state's own method and magnetic order. The moduli are Hill's means for a dense polycrystal at 0 K. They say how a perfect crystal gives at first, and nothing of when it yields or breaks. Our DFT code, VASP or ABINIT gives the forces and stresses, and our own scripts fit the constants to them. Outside our DFT code they also relax the atoms, and they correct VASP's stress for its cutoff."}, "notes": ["VASP strained the relaxed crystal, in SCAN."], "caution": "Some of these results are doubtful; see the notes after them.", "structure": {"cell": {"a": 8.395, "b": 10.707, "c": 5.075}, "sites": [["Zn", "8e", 0.2033, 0.1619, 0], ["H", "4c", 0.3788, 0, 0.1741], ["H", "4c", 0.4108, 0, 0.6475], ["Si", "4d", 0, 0.1463, 0.5072], ["O", "2a", 0, 0, 0.5954], ["O", "2b", 0, 0.5, 0.0258], ["O", "4c", 0.3057, 0, 0.0266], ["O", "4d", 0, 0.1643, 0.1908], ["O", "8e", 0.1603, 0.2059, 0.6342]], "relaxed_in": "SCAN", "starting_structure": "a measured one from the Crystallography Open Database"}, "values": {"bulk_modulus_in_GPa": null, "shear_modulus_in_GPa": null, "Young's_modulus_in_GPa": null}, "notes_on_the_results": {"notes": ["Stiffness: a strain of about 1% moves atoms by up to 0.19 Å, too far for the stresses to be taken as linear in it, so there are no reliable elastic constants. The crystal is very soft along that motion, or unstable. Atoms of the site H1 move furthest, one of them roughly along [10−2], under the strain ε₂ = −1%, ε₅ = +1.5% (x along a and y in the plane of a and b).", "A linear fit to the stresses all the same gives, in GPa, C₁₁ = 121, C₁₂ = 84.7, C₁₃ = 60.8, C₂₂ = 152, C₂₃ = 58.8, C₃₃ = 123, C₄₄ = 16.4, C₅₅ = 24.5, C₆₆ = 23.8 (atoms relaxed under strains of about 1%, x along a and y in the plane of a and b). Hill's mean of those gives a bulk modulus of 88.4 GPa and a shear modulus of 24.7 GPa. These numbers may be far off, and don't count as results."]}, "run_times": {"this_calculation": ["The learned potential PET-OMat, finite-difference Hessian to precondition DFT's relaxation, 6 runs (20 atoms): 17 to 18 s each on 4 vCPUs (Intel Xeon), summing to 1.7 min.", "VASP, SCAN relaxation in a fixed cell for the elastic constants, 6 runs (20 atoms, 96 k-points): from 29 min (7 steps) to 95 min (18 steps) on 16 vCPUs (AMD EPYC), summing to 5.7 h.", "Together these used 91 vCPU-hours."]}}